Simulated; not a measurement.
{"material": "amorphous SiO₂/largely crystalline HfO₂ with an oxide layer of 50% Be and 50% Nb", "family": "dipole layers between amorphous silica and largely crystalline hafnia", "design": {"dopant": "Nb", "codopant": "Be", "share": 50}, "added_cations_1e14_per_cm2": {"Be": 3.63, "Nb": 3.63}, "method": "Learned potentials made this structure. NEP89 quenched the two films, and PET-MAD relaxed them, and then, with every mass set to 25 u, melted the middle of the stack at 5000 K, held it at 3200 K for 4.5 ps, cooled it to 1400 K in 9 ps and then to 100 K, and relaxed it. r²SCAN at 500 eV (PAW, Γ point, dipole correction) then relaxed it for up to 12 steps, towards 0.12 eV/Å. Atoms tagged 0 stayed where the potentials put them, and those tagged 2 moved as one body. The undoped stacks' and crystalline oxides' values were calculated beforehand in the DFT code, with the same PAW files. A threshold shift is the vacuum step of a blank, which is the same stack with a layer of HfO₂, less this stack's.", "check_against_measurements": "This method missed its check: for six elements, differences between mean shifts were 0.32 V off, where 0.25 was allowed and predicting no change gives 0.44. That supports a large change's direction, and not its size. The other quantities are unchecked. No measured shift was compared for Be. No measured shift was compared for Nb.", "limits": "There is no silicon channel, gate metal or fixed charge, and the layer was put at the interface by hand. The potentials have no explicit long-range electrostatics. PET-MAD's energies favour large dipoles more than r²SCAN's do, so it probably exaggerates differences between layers. The slab's free faces can set its gap. The melt's height is fixed by an assumed volume for each oxide, which the added thickness mostly repeats.", "note": "This is one small glass. Its step scatters from glass to glass by 0.6 to 1.2 V, depending on the layer, so only the mean of many is a prediction. A state's shares are as the DFT code divides it among the atoms, and another division would give other shares.", "zero_of_the_shifts": "The blank only adds HfO₂ to HfO₂, which should shift nothing, yet its vacuum step lies 0.26 ± 0.05 V from that of the stack with no layer, for an unknown cause. So the zero of these shifts is unsure by about that much, and those from the blank were mostly more negative than the measured ones. This layer's mean shift is negative from the blank and positive from the stack with no layer, so the calculation doesn't show which way it moves a threshold.", "threshold_shift_of_all_cells_V": {"mean": -0.103, "standard_error": 0.074, "cells": 126, "mean_from_the_stack_with_no_layer": 0.166}, "r2SCAN": {"vacuum_step_hafnia_less_silica_eV": -0.748, "slab_gap_eV": 3.021, "highest_filled_state_shares": {"O": 0.95, "Si": 0.0, "Hf": 0.04, "Be": 0.0, "Nb": 0.0}, "lowest_empty_state_shares": {"O": 0.32, "Si": 0.0, "Hf": 0.05, "Be": 0.0, "Nb": 0.62}, "threshold_shift_V": -0.752, "largest_force_left_eV_per_angstrom": 0.069, "dopants": {"Be": {"effective_coordination_number": 3.15, "oxygen_bond_angstrom": 1.58, "share_of_its_oxygens_on_Si": 0.56, "share_of_its_oxygens_on_Hf": 0.44}, "Nb": {"effective_coordination_number": 4.53, "oxygen_bond_angstrom": 1.914, "share_of_its_oxygens_on_Si": 0.21, "share_of_its_oxygens_on_Hf": 0.79}}, "Si_O_Si_bridges": 42, "oxygens_on_one_Si": 12, "O_O_bonds": 0}, "structure_from_the_learned_potentials": {"cell_angstrom": [10.5, 10.5, 29.0], "elements": "O Si O O O O Si O O O Si O O O Si O O Si O Si O Si O O O Si O Si Si O Si Si O O O O Si O O O O O Si O O O O O Si Si Si Si O O O O O O O O Si O O Si Si Si O O Si O Si O O Hf O Hf Hf Hf Hf O Hf O Hf Hf O O Hf O Hf O Hf O Hf O O Hf O O O Hf O Hf O O O O O O O O O O Hf O O O O O O O O O O O Hf Hf Hf O Hf O O Hf O O O O Hf O Hf O Hf O O O Be O O Nb O O Nb O Nb Be O O O O O Nb O Be Be O O O", "tags": "0101000010011010010001010111010000100011110111101101010110111110100100111122112212211212121122221111122122211221212221111222122111121211122221211111111111111111111111", "positions_angstrom": [[2.121, 7.28, 5.365], [6.522, 9.488, 9.84], [10.264, 1.556, 8.1], [5.804, 0.53, 14.548], [2.691, 8.242, 7.854], [8.355, 8.876, 6.92], [4.831, 10.38, 6.249], [0.05, 10.174, 6.139], [3.82, 10.122, 13.429], [6.27, 8.581, 8.487], [0.687, 0.964, 6.876], [3.656, 7.665, 10.949], [1.356, 2.452, 10.13], [10.127, 7.461, 5.736], [2.578, 6.473, 10.843], [0.096, 8.623, 8.152], [5.405, 4.219, 6.515], [4.849, 4.84, 10.123], [1.073, 3.748, 7.705], [0.381, 2.865, 8.859], [3.674, 9.359, 5.67], [9.083, 3.009, 11.003], [3.021, 3.514, 5.842], [8.122, 9.574, 10.05], [0.8, 4.905, 5.381], [4.965, 1.672, 10.75], [5.957, 4.577, 13.396], [4.454, 1.1, 13.805], [0.868, 6.426, 5.949], [5.19, 3.255, 10.336], [1.425, 3.586, 6.129], [3.498, 0.993, 8.471], [4.831, 1.484, 5.774], [4.603, 10.494, 7.841], [6.037, 0.56, 10.157], [6.742, 6.724, 6.758], [9.913, 8.779, 6.69], [4.023, 2.496, 8.073], [3.585, 1.031, 10.087], [2.257, 3.492, 12.513], [8.825, 1.437, 10.754], [8.578, 4.948, 13.786], [6.857, 8.356, 7.001], [3.227, 5.128, 10.195], [2.175, 6.11, 12.36], [9.632, 3.624, 9.595], [5.537, 5.873, 11.183], [1.055, 6.288, 7.567], [2.116, 4.859, 13.36], [7.411, 3.982, 13.153], [1.317, 7.613, 8.457], [9.754, 6.062, 13.878], [0.813, 2.128, 5.726], [10.01, 7.028, 12.649], [2.126, 0.716, 7.619], [4.835, 1.748, 12.359], [1.511, 0.953, 12.482], [6.137, 9.443, 6.005], [7.817, 3.826, 11.56], [1.367, 7.14, 10.001], [5.115, 7.38, 11.61], [10.287, 3.006, 12.113], [2.449, 4.031, 17.543], [5.452, 5.758, 7.128], [8.683, 10.427, 11.293], [3.242, 7.932, 6.337], [4.287, 6.706, 6.521], [6.014, 8.585, 11.067], [4.372, 2.923, 6.53], [5.309, 5.519, 8.735], [1.273, 2.419, 11.783], [10.026, 9.736, 11.852], [3.912, 1.964, 19.426], [7.951, 7.522, 16.293], [2.588, 3.395, 21.614], [4.339, 4.809, 22.1], [5.952, 5.488, 18.745], [9.569, 5.378, 19.102], [4.338, 10.056, 22.113], [6.093, 5.921, 21.82], [6.029, 2.093, 19.655], [9.587, 3.391, 21.618], [0.838, 4.806, 22.1], [2.52, 0.364, 19.137], [7.631, 2.438, 13.709], [2.588, 0.669, 21.817], [9.616, 9.043, 19.237], [4.337, 8.682, 23.585], [9.753, 1.857, 19.787], [7.835, 3.434, 23.573], [0.046, 0.878, 16.354], [3.114, 4.885, 14.65], [9.589, 2.14, 23.202], [2.588, 8.643, 21.63], [4.335, 3.437, 23.571], [0.84, 10.055, 22.113], [6.099, 0.344, 18.501], [7.839, 1.657, 20.214], [8.333, 8.751, 17.711], [5.203, 5.251, 15.183], [8.609, 1.765, 16.106], [7.84, 4.807, 22.103], [0.838, 6.241, 23.631], [9.852, 0.426, 14.346], [4.339, 0.998, 23.63], [6.086, 3.397, 21.616], [6.086, 8.644, 21.63], [0.86, 4.731, 19.942], [6.596, 3.965, 15.719], [0.839, 0.997, 23.632], [0.841, 3.435, 23.571], [2.465, 8.882, 18.317], [2.589, 7.388, 23.209], [4.405, 4.709, 19.911], [7.844, 6.241, 23.633], [9.588, 0.664, 21.822], [6.091, 0.669, 21.819], [0.774, 10.078, 20.022], [10.191, 7.22, 18.917], [7.798, 5.24, 20.015], [1.332, 2.044, 19.56], [9.59, 5.919, 21.816], [9.587, 8.64, 21.628], [4.339, 6.242, 23.629], [8.055, 3.622, 16.9], [7.837, 10.054, 22.115], [6.089, 2.145, 23.2], [9.463, 6.929, 15.21], [2.621, 3.633, 19.515], [6.555, 3.426, 18.325], [7.829, 9.53, 20.094], [2.59, 2.145, 23.199], [4.3, 9.871, 20.019], [2.587, 5.921, 21.815], [1.12, 2.598, 15.74], [4.874, 5.373, 17.152], [5.37, 8.876, 14.619], [7.839, 0.996, 23.635], [9.59, 7.387, 23.209], [0.839, 8.682, 23.585], [6.09, 7.39, 23.211], [5.846, 7.573, 18.692], [7.834, 8.681, 23.587], [1.762, 6.539, 16.476], [2.369, 10.102, 12.942], [7.859, 5.727, 17.496], [10.15, 4.726, 16.872], [6.031, 9.246, 19.444], [7.75, 10.486, 12.64], [6.117, 7.079, 15.485], [7.887, 0.695, 14.404], [5.072, 7.53, 13.206], [1.346, 4.636, 16.221], [2.545, 1.858, 15.971], [9.278, 3.323, 18.614], [0.66, 5.1, 14.167], [9.821, 0.526, 18.218], [0.618, 9.415, 16.225], [2.192, 0.867, 17.16], [2.127, 8.397, 16.624], [7.392, 9.304, 15.14], [0.147, 8.391, 12.52], [0.298, 10.44, 13.106], [3.577, 1.903, 14.856], [3.788, 8.736, 15.807], [1.273, 9.132, 13.307]]}, "structure_after_r2SCAN": {"cell_angstrom": [10.5, 10.5, 29.0], "elements": "O Si O O O O Si O O O Si O O O Si O O Si O Si O Si O O O Si O Si Si O Si Si O O O O Si O O O O O Si O O O O O Si Si Si Si O O O O O O O O Si O O Si Si Si O O Si O Si O O Hf O Hf Hf Hf Hf O Hf O Hf Hf O O Hf O Hf O Hf O Hf O O Hf O O O Hf O Hf O O O O O O O O O O Hf O O O O O O O O O O O Hf Hf Hf O Hf O O Hf O O O O Hf O Hf O Hf O O O Be O O Nb O O Nb O Nb Be O O O O O Nb O Be Be O O O", "tags": "0101000010011010010001010111010000100011110111101101010110111110100100111122112212211212121122221111122122211221212221111222122111121211122221211111111111111111111111", "positions_angstrom": [[2.121, 7.28, 5.365], [6.544, 9.47, 9.843], [10.264, 1.556, 8.1], [5.871, 0.482, 14.515], [2.691, 8.242, 7.854], [8.355, 8.876, 6.92], [4.831, 10.38, 6.249], [0.05, 10.174, 6.139], [3.877, 10.099, 13.382], [6.27, 8.581, 8.487], [0.687, 0.964, 6.876], [3.691, 7.65, 10.891], [1.376, 2.437, 10.104], [10.127, 7.461, 5.736], [2.608, 6.46, 10.81], [0.096, 8.623, 8.152], [5.405, 4.219, 6.515], [4.851, 4.816, 10.108], [1.073, 3.748, 7.705], [0.381, 2.865, 8.859], [3.674, 9.359, 5.67], [9.112, 2.962, 10.995], [3.021, 3.514, 5.842], [8.146, 9.54, 10.024], [0.8, 4.905, 5.381], [4.994, 1.654, 10.733], [5.998, 4.533, 13.353], [4.524, 1.064, 13.779], [0.868, 6.426, 5.949], [5.202, 3.236, 10.312], [1.425, 3.586, 6.129], [3.498, 0.993, 8.471], [4.831, 1.484, 5.774], [4.603, 10.494, 7.841], [6.061, 0.541, 10.14], [6.742, 6.724, 6.758], [9.913, 8.779, 6.69], [4.023, 2.496, 8.073], [3.603, 1.016, 10.086], [2.301, 3.46, 12.466], [8.892, 1.39, 10.715], [8.639, 4.896, 13.721], [6.857, 8.356, 7.001], [3.229, 5.109, 10.151], [2.252, 6.09, 12.337], [9.644, 3.622, 9.599], [5.537, 5.84, 11.173], [1.055, 6.288, 7.567], [2.174, 4.826, 13.315], [7.452, 3.922, 13.135], [1.317, 7.613, 8.457], [9.817, 6.005, 13.817], [0.813, 2.128, 5.726], [10.072, 6.972, 12.587], [2.126, 0.716, 7.619], [4.895, 1.729, 12.341], [1.555, 0.917, 12.432], [6.137, 9.443, 6.005], [7.833, 3.756, 11.538], [1.38, 7.137, 9.999], [5.132, 7.354, 11.585], [10.319, 2.965, 12.101], [2.561, 3.956, 17.473], [5.452, 5.758, 7.128], [8.734, 10.384, 11.263], [3.242, 7.932, 6.337], [4.287, 6.706, 6.521], [6.05, 8.561, 11.073], [4.372, 2.923, 6.53], [5.309, 5.519, 8.735], [1.305, 2.388, 11.755], [10.085, 9.683, 11.786], [4.014, 1.891, 19.368], [8.031, 7.466, 16.249], [2.692, 3.32, 21.542], [4.442, 4.734, 22.028], [6.052, 5.428, 18.693], [9.674, 5.319, 19.049], [4.442, 9.981, 22.041], [6.196, 5.846, 21.747], [6.13, 2.033, 19.584], [9.691, 3.316, 21.546], [0.942, 4.731, 22.028], [2.627, 0.297, 19.091], [7.678, 2.386, 13.689], [2.692, 0.594, 21.745], [9.728, 8.987, 19.17], [4.441, 8.607, 23.513], [9.847, 1.816, 19.717], [7.938, 3.359, 23.5], [0.144, 0.816, 16.287], [3.169, 4.837, 14.606], [9.693, 2.065, 23.13], [2.691, 8.568, 21.558], [4.439, 3.362, 23.498], [0.943, 9.98, 22.041], [6.209, 0.278, 18.439], [7.934, 1.581, 20.152], [8.474, 8.705, 17.63], [5.276, 5.233, 15.139], [8.682, 1.688, 16.044], [7.944, 4.732, 22.031], [0.942, 6.166, 23.558], [9.929, 0.369, 14.282], [4.443, 0.923, 23.558], [6.189, 3.322, 21.544], [6.19, 8.569, 21.558], [0.962, 4.654, 19.87], [6.705, 3.967, 15.648], [0.943, 0.922, 23.559], [0.945, 3.36, 23.498], [2.559, 8.818, 18.263], [2.692, 7.313, 23.137], [4.509, 4.638, 19.846], [7.948, 6.166, 23.561], [9.692, 0.589, 21.75], [6.194, 0.594, 21.747], [0.882, 10.005, 19.951], [10.295, 7.159, 18.87], [7.898, 5.172, 19.95], [1.431, 1.974, 19.507], [9.694, 5.844, 21.743], [9.69, 8.565, 21.556], [4.442, 6.167, 23.557], [8.145, 3.581, 16.832], [7.941, 9.979, 22.043], [6.193, 2.07, 23.128], [9.526, 6.87, 15.149], [2.723, 3.559, 19.446], [6.651, 3.361, 18.248], [7.94, 9.452, 20.023], [2.693, 2.07, 23.127], [4.409, 9.796, 19.951], [2.691, 5.846, 21.742], [1.199, 2.549, 15.686], [4.97, 5.316, 17.102], [5.445, 8.832, 14.567], [7.943, 0.92, 23.563], [9.694, 7.312, 23.137], [0.942, 8.607, 23.513], [6.194, 7.315, 23.139], [5.984, 7.514, 18.596], [7.938, 8.606, 23.514], [1.847, 6.49, 16.419], [2.432, 10.067, 12.885], [7.969, 5.67, 17.442], [10.256, 4.676, 16.811], [6.146, 9.178, 19.38], [7.811, 10.439, 12.607], [6.199, 7.047, 15.422], [7.958, 0.64, 14.389], [5.067, 7.478, 13.181], [1.452, 4.592, 16.167], [2.626, 1.828, 15.948], [9.362, 3.27, 18.544], [0.716, 5.046, 14.109], [9.928, 0.481, 18.147], [0.725, 9.366, 16.144], [2.288, 0.814, 17.113], [2.222, 8.345, 16.574], [7.474, 9.267, 15.106], [0.207, 8.339, 12.455], [0.357, 10.383, 13.043], [3.661, 1.87, 14.836], [3.884, 8.681, 15.759], [1.342, 9.083, 13.226]]}, "run_times": ["melt and quench of 2 cells with the learned potential PET-MAD, 64 runs (166 atoms): 3,505 to 8,430 s each on 4 vCPUs (AMD EPYC).", "r²SCAN relaxation, 128 runs (166 atoms): 115 to 928 s each on 16 vCPUs (AMD EPYC, Intel Xeon).", "HSE06 single point, 4 runs (166 atoms): 408 to 660 s each on 16 vCPUs (AMD EPYC, Intel Xeon)."]}